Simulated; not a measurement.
{"formula": "CsRb(BH4)2", "space_group": "P-3m1", "property": "spin–orbit splittings at the band edges", "method": {"name": "r²SCAN with spin–orbit coupling", "program": "dft", "known_error": "In our tests on 11 semiconductors with no atom heavier than tellurium, r²SCAN's split-off energies were typically 5% under the measured ones (in Carrier and Wei, arXiv:cond-mat/0403409), while its gaps are usually too narrow, and its spin splittings have had only one test against measurement (Sakano et al., arXiv:1205.3005)."}, "notes": ["The bands, and so the gap, were made self-consistent with spin–orbit coupling, with no atom moved.", "The crystal has an inversion, which with time reversal keeps every level twofold, so no band's spins are split.", "The remaining notes are on the crystal's structure and ground state.", "The gap in r²SCAN is typically 20 to 30% too narrow, by our tests."], "structure": {"cell": {"a": 4.928, "c": 8.243}, "sites": [["Cs", "1a", 0, 0, 0], ["Rb", "1b", 0, 0, 0.5], ["B", "2d", "1/3", "2/3", 0.2519], ["H", "2d", "1/3", "2/3", 0.1035], ["H", "6i", 0.4696, 0.5304, 0.299]], "relaxed_in": "r²SCAN", "starting_structure": "a calculated one from the Alexandria database"}, "values": {"r²SCAN_gap_without_the_coupling_eV": 6.7, "r²SCAN_gap_with_the_coupling_eV": 6.7, "valence_top_at": "Γ", "conduction_bottom_at": "M", "valence_spin_splitting_meV": 0, "valence_spin_splitting_coefficient_α_eV_Å": 0, "conduction_spin_splitting_meV": 0, "conduction_spin_splitting_coefficient_α_eV_Å": 0}, "ground_state": {"method": "r²SCAN", "program": "dft", "energy_above_hull_meV_per_atom": 6, "magnetic_order": "none"}, "notes_on_the_results": {"notes": ["Without the coupling, neither edge is a threefold level that lies clear of the other bands, so no split-off energy is given."]}, "run_times": {"this_property": ["r²SCAN+SOC single point with band energies (12 atoms, 75 k-points, with a search for the band edges over many further k-points): 6 s on 16 vCPUs (Intel Xeon)."]}}